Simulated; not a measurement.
{"property": "capture of carriers at a defect's level", "host": "α-Al₂O₃", "formula": "Al2O3", "space_group": "R-3c", "defect": "an interstitial O next to an interstitial O", "symbol": "O_i–O_i", "level": "(+1/0)", "method": "Every value is calculated by DFT, and not measured, in our plane-wave PAW DFT code. Each is under its method's name: the screened hybrid HSE06; DD-r²SCAN, which is r²SCAN with a share of 1/ε∞ = 0.322 of unscreened exact exchange; the middle-range hybrid HISS; or plain r²SCAN, whose gap is too narrow. The cell has 190 sites, on r²SCAN's lattice, with one mean-value k-point and smooth cutoffs centred on 510 eV (HSE06 and HISS) and 540 eV (DD-r²SCAN and r²SCAN). Each charge's start came from a search of many sites, shapes and spins in r²SCAN and HSE06, on an earlier build. HSE06 relaxed those starts. To find two states that a downhill path joins, one charge's structure is then given the other charge and relaxed. Each method relaxed both states at those spins, and followed each along the line through the minima, with closed shells kept unpolarised. Lower electronic states were searched for at both minima's structures, and not at the other points. The points take a looser SCF tolerance than the default, which moved a test's energy by under 0.2 meV. Where the carrier leaves its orbital on the defect, the difference of the two curves is extended as a straight line. Levels have Kumagai and Oba's correction (Phys. Rev. B 89, 195205), and count from that method's own band edges. The ions beyond the cell are added, as a second vibration that a point charge displaces, to the relaxation energies, Huang–Rhys factors, light, barriers and cross-sections. Cross-sections follow Alkauskas, Yan and Van de Walle (Phys. Rev. B 90, 075202), on each method's anharmonic curves. All take HSE06's electron–phonon coupling with the bands within 26 meV of the edge, uncorrected for the cell's charge, and a point charge's Sommerfeld factor at HSE06's harmonic mean mass. That analysis is by our own code. There is no spin–orbit coupling, dispersion term, vibrational entropy or narrowing of the gap by vibrations.", "lab_check": {"result": "This kind missed most of the marks that were set before it was compared with measurements. Only its levels passed. The figures are HSE06's, mostly for Si, Ge and GaN, and no gate oxide or silicon nitride was checked.", "levels": "Passed in HSE06 and DD-r²SCAN, and missed in the other two. 55 of 57 were found, and missed by 0.13 eV on average (10% of the gap), and by up to 0.67. DD-r²SCAN's missed by 0.13, HISS's by 0.18 and r²SCAN's by 0.28. Differences within a host missed by 0.14 eV, which is 90% of their mean size, though those over 0.2 eV had the right sign in 93% of pairs. The only three in oxides (Ga₂O₃ and ZnO) were all about 0.4 eV too shallow (34 to 71% of their depth). HSE06's gaps of GaN and AlN are 8% too narrow, and the other hybrids' 5 to 16% too wide. Oxides' gaps may be further off.", "relaxation_energies": "Missed. 20 were too large by 0.17 eV on average (53% of the measured mean), as an offset and not a factor, and the other hybrids' were larger still. In GaN about 0.07 eV of that comes from how the measured ones are defined. Changes within a host were good to 28%, and those over 0.1 eV had the right sign in 96% of pairs. Ten phonon energies were 37% too low, largely as they leave out the ions beyond the cell.", "light": "Missed. All 16 energies were too low, by 0.45 eV on average (17%; DD-r²SCAN's missed by 12% and HISS's by 11%) and by up to 1.3 in ZnO, though changes over 0.2 eV within a host all had the right sign. Ten widths in GaN were within 11% on average, but their order was unreliable.", "cross_sections": "Missed badly. 30 of 44 got a value. The 16 that release under three times their relaxation energy were off by a median factor of 10, and by up to 10⁵. The other 14 were off by a median factor of about 6,000, and by up to 10¹⁰ or more, nearly all too low, as were all 7 at attractive centres.", "barriers": "Missed. The cross-sections' own had a value for only 11, which missed by 0.02 eV on average, or as much as their size. Of the 16 classical barriers on the curves, 8 were under 0.1 eV, and the rest were 0.12 to 2.3 eV. So a high barrier or a small cross-section here doesn't show that the real capture is slow."}, "known_error": "A random sample, of 69 levels of 25 defects, was repeated in HSE06 in a cell about twice as large, at one k-point. In gaps over 2 eV the levels moved by 0.3% of the gap on average, the relaxation energies by 1.5% of their mean and the barriers by 5% of theirs. In narrower gaps those were 1.3%, 7% and 27%, the last mostly in a few cases. Cross-sections typically moved under twofold, but at worst by over 10⁵ (in Ge). By the later, fuller set of those repeats, about one in nine distances between the minima, and one in seven Huang–Rhys factors, moved by 10% or more. Searching 26 crossings in all coordinates changed their barriers by about 20% of their mean, and lowered 5 by over 0.1 eV. In a small cell, VASP's HSE06 repeated 172 sums of the two relaxation energies to 0.3% of their mean in the wider gaps, and to 0.5% in the narrower. In one more it ended in another electronic state, and was 55% higher. A barrier that rests on an extended curve is rough. Searching 61 defects again, with three times the random moves, found a lower state at 7 of their 183 stable charges (4%).", "definitions": "Q is the mass-weighted distance along the straight line from the higher charge's minimum (x = 0) to the lower's (x = 1). A charge's relaxation energy is its energy at the other's structure above its own minimum. Its phonon energy is from the cell's curvature along Q about that minimum, and its Huang–Rhys factor counts the phonons in its relaxation. A barrier on the curves is the least classical energy at which the two states meet, with the carrier at its band's edge. Tunnelling or a crossing off the line can make a real activation energy far lower, and a repulsive centre's field adds to it. Marcus's is (released − λ)²/4λ, for the mean relaxation energy λ, where the two are within twofold. A capture is inverted if it releases more than the final charge's relaxation energy. Light's energies are vertical ones, between the level and that band's edge. They're given where they lie in the gap and both charges keep the carrier on the defect, and don't show that it glows. A width is at half height, for a Gaussian. It takes one vibration along the line for all those in the cell, and so is narrower than they would give wherever soft and stiff ones both take part. A cross-section is for direct capture by many phonons alone, into one final structure, and is the coefficient over √(3kT/m), with the density-of-states mass. It leaves out capture through excited or hydrogen-like states, other vibrations, Auger capture and light, so a real one can be far larger. The carrier is taken to be in its band, though many oxides trap holes by themselves. A host's atom between the sites, with an empty site beside it, has sometimes just swung aside by about 1 Å, with its bonds whole. A small v is a vacancy.", "notes_with_values_in_HSE06_unless_they_name_another_method": ["Some of these results are doubtful; see the notes after them."], "band_gap_eV": {"HSE06": 8.11, "DD-r²SCAN": 10.15, "HISS": 9.45, "r²SCAN": 7.15}, "level_above_valence_band_eV": {"HSE06": 1.63, "DD-r²SCAN": 2.65, "HISS": 2.16, "r²SCAN": 0.88}, "distance_between_the_minima_u½Å": {"HSE06": 3.27, "DD-r²SCAN": 3.36, "HISS": 3.28, "r²SCAN": 3.25}, "longest_move_of_an_atom_Å": {"HSE06": 0.41, "DD-r²SCAN": 0.41, "HISS": 0.39, "r²SCAN": 0.41}, "part_of_each_relaxation_energy_from_ions_beyond_the_cell_eV": 0.39, "states": [{"charge": 1, "net_spin_μB": 1, "structure_in_HSE06": "One O lies 0.88 Å from a 4-fold site of O, with 1 O at 1.31 Å and 1 Al at 1.77 Å. One O lies 0.76 Å from a 4-fold site of O, with 1 O at 1.38 Å and 2 Al at 1.81 to 1.83 Å. Those two atoms are 2.14 Å apart. Of the host's other atoms, these have drawn apart: Al–O from 1.97 to 2.73 Å and Al–O from 1.86 to 2.49 Å.", "relaxation_energy_eV": {"HSE06": 1.57, "DD-r²SCAN": 1.91, "HISS": 1.91, "r²SCAN": 1.08}, "phonon_energy_meV": {"HSE06": 37, "DD-r²SCAN": 38, "HISS": 38, "r²SCAN": 35}, "Huang_Rhys_factor": {"HSE06": 36.0, "DD-r²SCAN": 44.0, "HISS": 44.0, "r²SCAN": 24.0}}, {"charge": 0, "net_spin_μB": 0, "structure_in_HSE06": "One O lies 0.87 Å from a 4-fold site of O, with 1 O at 1.44 Å and 2 Al at 1.87 to 1.90 Å. One O lies 0.74 Å from a 4-fold site of O, with 1 O at 1.39 Å and 2 Al at 1.76 to 1.88 Å. Those two atoms are 3.74 Å apart. Of the host's other atoms, these have drawn apart: Al–O from 1.97 to 2.76 Å and Al–O from 1.86 to 2.66 Å.", "relaxation_energy_eV": {"HSE06": 1.97, "DD-r²SCAN": 2.08, "HISS": 2.07, "r²SCAN": 1.82}, "phonon_energy_meV": {"HSE06": 49, "DD-r²SCAN": 49, "HISS": 49, "r²SCAN": 47}, "Huang_Rhys_factor": {"HSE06": 36.0, "DD-r²SCAN": 38.0, "HISS": 38.0, "r²SCAN": 34.0}}], "electron_capture": {"reaction": "O_i–O_i(+1) + e⁻ → O_i–O_i(0)", "centre": "attractive", "energy_released_eV": {"HSE06": 6.48, "DD-r²SCAN": 7.5, "HISS": 7.28, "r²SCAN": 6.27}, "barrier_on_the_curves_eV": {"HSE06": "over 2.5", "DD-r²SCAN": "over 2.5", "HISS": "over 2.5", "r²SCAN": "over 2.5"}, "Marcus's_barrier_eV": {"HSE06": "over 2.5", "DD-r²SCAN": "over 2.5", "HISS": "over 2.5", "r²SCAN": "over 2.5"}, "emitted_light_eV": {"HSE06": 4.52, "DD-r²SCAN": 5.42, "HISS": 5.21, "r²SCAN": 4.45}, "its_width_at_0_K_eV": {"HSE06": 0.62, "DD-r²SCAN": 0.62, "HISS": 0.63, "r²SCAN": 0.61}, "absorbed_light_that_frees_the_carrier_eV": {"HSE06": 8.05, "DD-r²SCAN": 9.41, "HISS": 9.19}, "doubts_on_the_cross_section": "In HSE06 the capture releases over three times its relaxation energy, where one vibration gives far too little, and other routes usually take over. An attractive centre often captures much faster through its hydrogen-like states.", "direct_multiphonon_cross_section_at_300_K_cm²": {"HSE06": "under 1e-24", "DD-r²SCAN": "under 1e-24", "HISS": "under 1e-24", "r²SCAN": "under 1e-24"}, "in_HSE06": {"coupling_eV_per_u½Å": 0.013, "coupling_taken_at": "O_i–O_i(+1)", "Sommerfeld_factor_at_300_K": 10.0}}, "hole_capture": {"reaction": "O_i–O_i(0) + h⁺ → O_i–O_i(+1)", "centre": "neutral", "energy_released_eV": {"HSE06": 1.63, "DD-r²SCAN": 2.65, "HISS": 2.16, "r²SCAN": 0.88}, "barrier_rests_on_an_extended_curve_in": "HSE06, DD-r²SCAN and HISS", "barrier_on_the_curves_eV": {"HSE06": 0.0, "DD-r²SCAN": 0.07, "HISS": 0.0, "r²SCAN": 0.02}, "Marcus's_barrier_eV": {"HSE06": 0.0, "DD-r²SCAN": 0.05, "HISS": 0.0, "r²SCAN": 0.06}, "emitted_light_eV": {"HSE06": 0.06, "DD-r²SCAN": 0.74, "HISS": 0.25}, "absorbed_light_that_frees_the_carrier_eV": {"HSE06": 3.6, "DD-r²SCAN": 4.73, "HISS": 4.23, "r²SCAN": 2.71}, "doubts_on_the_cross_section": "The coupling along the line is very weak, as it is where symmetry forbids it, so other vibrations, or a band just past the edge, may carry the capture.", "direct_multiphonon_cross_section_at_300_K_cm²": {"HSE06": 3.3e-16, "DD-r²SCAN": 6.8e-17, "HISS": 2.8e-16, "r²SCAN": 3.4e-16}, "its_range_among_the_hybrids_in_decades": 0.7, "in_HSE06": {"coupling_eV_per_u½Å": 0.0036, "coupling_taken_at": "O_i–O_i(+1)", "Sommerfeld_factor_at_300_K": 1.0, "coefficient_at_300_K_cm³_per_s": 2.7e-09, "cross_section_cm²": {"150 K": 5.1e-16, "450 K": 2.5e-16}, "its_activation_energy_near_300_K_eV": -0.02}}, "agreement_between_methods": {"the_level_lies": {"in the gap's lower half": "HSE06, DD-r²SCAN, HISS and r²SCAN"}, "the_lower_barrier_on_the_curves_is": {"the hole's": "HSE06, DD-r²SCAN, HISS and r²SCAN"}, "the_electron's_capture_is": {"inverted": "HSE06, DD-r²SCAN, HISS and r²SCAN"}, "the_hole's_capture_is": {"inverted": "HSE06, DD-r²SCAN and HISS", "not inverted": "r²SCAN"}, "range_of_λ_among_the_hybrids_as_percent_of_its_mean": 12}, "atoms_in_HSE06": {"orbital_that_takes_the_carrier": "By Löwdin's projections at x = 0.5 and one k-point, which can make like atoms differ, it has 44% on O2 (mostly p), 30% on O3 (mostly p) and 7% on O5 (mostly p), and 0% on the half of the atoms that is furthest from the defect.", "bonds_and_near_distances_that_change_most_Å_from_+1_to_0": ["Al5–O2 2.364 → 1.912", "O2–Al3 2.475 → 2.113", "Al2–O3 2.162 → 1.866", "Al1–O3 2.490 → 2.322", "Al5–O7 2.015 → 2.165", "Al4–O1 2.257 → 2.126"], "columns": "atom | place at x = 0, in Å from the defect's middle | move to x = 1, in Å | moments at x = 0 and 1, in μB | Bader charges likewise", "nearest_atoms": ["O1 | 1.05 -0.13 0.17 | 0.04 -0.11 0.02 | 0.05 0.00 | -0.90 -0.94", "O2 | -1.05 0.13 -0.17 | 0.12 0.31 -0.13 | 0.50 0.00 | -0.43 -0.93", "O3 | -0.66 1.27 0.35 | 0.09 0.10 0.39 | 0.27 0.00 | -0.64 -0.88", "O4 | 2.12 -0.98 0.00 | 0.12 0.01 -0.05 | 0.01 0.00 | -0.85 -0.86", "Al1 | -1.54 -0.91 1.18 | 0.05 0.16 -0.16 | 0.01 0.00 | 2.58 2.59", "Al2 | 0.98 0.83 1.70 | 0.00 0.02 -0.04 | 0.01 0.00 | 2.58 2.58", "Al3 | 0.99 0.83 -1.39 | -0.10 -0.08 0.06 | 0.00 0.00 | 2.58 2.58", "O5 | -3.15 -0.59 0.23 | 0.00 0.02 -0.04 | 0.08 0.00 | -1.66 -1.72", "Al4 | 0.95 -2.18 -0.76 | 0.01 0.04 0.00 | 0.00 0.00 | 2.59 2.60", "O6 | 1.70 2.10 0.15 | 0.03 -0.02 0.04 | 0.01 0.00 | -1.70 -1.71", "Al5 | -1.55 2.35 -0.81 | 0.07 -0.12 0.13 | 0.01 0.00 | 2.59 2.60", "O7 | -2.20 0.92 -2.08 | -0.05 -0.07 -0.09 | 0.01 0.00 | -1.71 -1.71", "O8 | -2.17 0.56 2.35 | -0.04 0.01 0.03 | 0.00 0.00 | -1.72 -1.72"]}, "curves_in_HSE06": {"columns": "x | Q in u½Å | the cell's energy in eV above its own minimum, of O_i–O_i(+1) | of O_i–O_i(0). Brackets mark a point that the curve leaves out, as one charge's electrons are changing their state there or before it, and a dash one that wasn't obtained.", "points": ["-1.02 | -3.32 | 2.613 | 5.560", "-0.78 | -2.54 | 1.423 | 4.125", "-0.54 | -1.77 | 0.633 | 3.079", "-0.31 | -1.01 | 0.187 | 2.324", "0.00 | 0.00 | 0.000 | 1.571", "0.25 | 0.82 | 0.096 | 1.044", "0.50 | 1.63 | 0.355 | 0.555", "0.75 | 2.45 | 0.745 | 0.164", "1.00 | 3.27 | (1.172) | 0.000", "1.24 | 4.06 | (1.638) | 0.197", "1.41 | 4.62 | (2.158) | 0.622", "1.60 | 5.24 | – | 1.420", "1.79 | 5.86 | – | 2.622"]}, "host_crystal": {"primitive_cell_Å": ["-4.7596 0.0000 0.0000", "2.3798 -4.1219 0.0000", "-2.3798 1.3740 4.3321"], "supercell_matrix": [[-2, -3, -1], [0, 2, -1], [3, 0, -1]], "nearest_image_Å": 12.7, "means_over_directions_in_r²SCAN": {"optical_permittivity": 3.1, "static_permittivity": 10.1, "mean_longitudinal_optical_phonon_meV": 108}, "masses_of_one_band_and_valley_in_HSE06": {"electron": {"density_of_states": 0.38, "harmonic_mean": 0.38}, "hole": {"density_of_states": 2.1, "harmonic_mean": 0.9}}}, "notes_on_the_results": {"notes_with_values_in_HSE06_unless_they_name_another_method": ["This O_i–O_i(0) lies 0.25 eV above the lowest that was found at that charge, and so is metastable. The level between the two charges' lowest states is at 1.38 eV from the valence band's edge.", "In HSE06, DD-r²SCAN and HISS the carrier changes its orbital on the defect between the minima. The curves keep to one orbital, so barriers beyond that change are less sure."]}, "run_times": ["HSE06 relaxation and search for lower electronic states in our DFT code, 4 runs (192 atoms): 17 to 35 s each on one H100.", "HSE06 in our DFT code: both charges' relaxations, the points of both curves, and the searches for lower electronic states (192 atoms): 139 s on one H100.", "HSE06 relaxation of the perfect supercell, and band edges in the primitive cell, in our DFT code (190 atoms): 22 s on one H200.", "HSE06 electron–phonon couplings with the band edges in our DFT code (192 atoms): 112 s on one H100.", "DD-r²SCAN in our DFT code: both charges' relaxations, the points of both curves, and the searches for lower electronic states (192 atoms): 228 s on one H100.", "DD-r²SCAN relaxation of the perfect supercell, and band edges in the primitive cell, in our DFT code (190 atoms): 14 s on one H200.", "HISS in our DFT code: both charges' relaxations, the points of both curves, and the searches for lower electronic states (192 atoms): 199 s on one H100.", "HISS relaxation of the perfect supercell, and band edges in the primitive cell, in our DFT code (190 atoms): 28 s on one H200.", "r²SCAN in our DFT code: both charges' relaxations, the points of both curves, and the searches for lower electronic states (192 atoms): 615 s on 32 vCPUs (Intel Xeon 6975P-C).", "r²SCAN relaxation of the perfect supercell, and band edges in the primitive cell, in our DFT code (190 atoms): 12 s on 32 vCPUs (AMD EPYC)."]}